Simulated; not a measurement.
{"formula": "Ba5Rh3N3", "space_group": "P-62m", "property": "band gap", "method": {"name": "HSE06, without phonons or spin–orbit coupling", "program": "dft", "known_error": "In our tests HSE06 closed several narrow gaps, of up to 0.3 eV, and an optical one of 0.75 eV. A zero can also be false where the real crystal has a lower symmetry."}, "notes": ["The calculation keeps the crystal's symmetry, so it could miss a gap that needs orbitals or charges to order, or atoms to pair."], "values": {"band_gap_eV": 0.0}, "structure": {"cell": {"a": 8.988, "c": 3.79}, "sites": [["Ba", "2c", "1/3", "2/3", 0], ["Ba", "3f", 0.2525, 0, 0], ["Rh", "3g", 0.6296, 0, 0.5], ["N", "3f", 0.6296, 0, 0]], "relaxed_in": "r²SCAN", "starting_structure": "a guess, made by putting other elements into another crystal's structure, and relaxing or resizing it with learned potentials"}, "ground_state": {"method": "r²SCAN", "program": "dft", "energy_above_hull_meV_per_atom": 5, "band_gap_eV": 0.0, "magnetic_order": "none"}, "run_times": {"this_property": ["HSE06 single point with band energies (11 atoms, 63 k-points, bands at 8 k-points): 44 s on 16 vCPUs (AMD EPYC).", "HSE06 single point (11 atoms, 63 k-points): 18 s on 16 vCPUs (AMD EPYC).", "Together these used 17 vCPU-minutes."]}}